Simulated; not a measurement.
{"formula": "V2CoPt8", "space_group": "C2/m", "property": "electric field gradients and quadrupole couplings", "method": {"name": "r²SCAN", "program": "dft", "known_error": "These runs use the DFT code's usual PAW data, as the ground state did."}, "notes": ["The gradients are for atoms at rest. Vzz is the tensor's principal value of largest size. A coupling is the size of eQVzz/h, for the isotope's tabulated quadrupole moment Q (Stone, IAEA, INDC(NDS)-0833, 2021). A site's number counts its element's sites in the structure's order.", "Spin–orbit coupling is left out, which can move the gradients at and beside Pt. In our tests it moved some heavy elements' by next to nothing, and Bi's in Bi₂Se₃ by over half.", "The gradients are those of the magnetic state, whose order, uneven filling of the orbitals or slight distortion can give a site a gradient or an asymmetry that the structure's symmetry forbids. Where it makes a site's atoms differ, the largest is given. An NQR line leaves out the hyperfine field of that order, which would split it.", "The remaining notes are on the crystal's structure and ground state.", "r²SCAN puts the magnetic metals Cr, Fe and Co too low in energy beside many of their compounds, so one that has been made can seem unstable, most of all where that element is among its competing phases.", "r²SCAN can give a metal moments that are too large, or that the real one lacks, and can choose the wrong order."], "caution": "Some of these results are doubtful; see the notes after them.", "structure": {"cell": {"a": 13.939, "b": 3.878, "c": 6.196, "beta": 105.92}, "sites": [["V", "4i", 0.2746, 0, 0.3505], ["Co", "2a", 0, 0, 0], ["Pt", "4i", 0.099, 0, 0.4556], ["Pt", "4i", 0.1804, 0, 0.9158], ["Pt", "4i", 0.3571, 0, 0.8012], ["Pt", "4i", 0.454, 0, 0.2698]], "relaxed_in": "r²SCAN", "starting_structure": "a calculated one from the Alexandria database"}, "values": {"sites": {"V": {"Vzz_1e21_V_per_m2": -1.3, "asymmetry": 0.58, "isotope": "51V", "quadrupole_coupling_size_MHz": 1.64, "highest_NQR_line_MHz": 0.339}, "Co": {"Vzz_1e21_V_per_m2": -4.04, "asymmetry": 0.99, "isotope": "59Co", "quadrupole_coupling_size_MHz": 41.1, "highest_NQR_line_MHz": 7.87}, "Pt1": {"Vzz_1e21_V_per_m2": 8.37, "asymmetry": 0.05, "Vzz_axis": "at 51° to its shortest bond (to V)"}, "Pt2": {"Vzz_1e21_V_per_m2": 4.06, "asymmetry": 0.54, "Vzz_axis": "at 22° to its shortest bond (to V)"}, "Pt3": {"Vzz_1e21_V_per_m2": -10.3, "asymmetry": 0.83, "Vzz_axis": "at 83° to its shortest bond (to V)"}, "Pt4": {"Vzz_1e21_V_per_m2": 4.09, "asymmetry": 0.13, "Vzz_axis": "at 33° to its shortest bond (to V)"}}}, "ground_state": {"method": "r²SCAN", "program": "dft", "energy_above_hull_meV_per_atom": 61, "magnetic_order": "ferrimagnetic"}, "notes_on_the_results": {"notes": ["The gradient at Pt1, Pt2, Pt3 and Pt4 is what is left of large parts that cancel.", "At V and Co, a coarser mesh of k-points may change the gradient by up to a quarter, or by 0.04 × 10²¹ V/m² where it is small.", "We haven't compared a gradient at Pt1, Pt2, Pt3 and Pt4 with measurement, so the known error doesn't cover it.", "Where the asymmetry is near 1, Vzz's sign and axis say little."]}, "run_times": {"this_property": ["r²SCAN single point with electric field gradients (11 atoms, 1,280 k-points, spin-polarised): 5.6 min on 16 vCPUs (Intel Xeon).", "r²SCAN single point with electric field gradients on a coarser k-mesh as a check (11 atoms, 600 k-points, spin-polarised): 2.0 min on 16 vCPUs (Intel Xeon).", "Together these used 2.0 vCPU-hours."]}}